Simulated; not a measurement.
{"formula": "PbSe2O5", "space_group": "P2_1/c", "property": "orbital make-up of the electronic states", "method": {"name": "r²SCAN, with Löwdin's projections of the states", "program": "our DFT code", "known_error": "In our tests on 61 crystals, our DFT code and VASP agreed within 0.05 eV on a centre and 1 point on a share nine times in ten, but another choice of orbitals often changes a share by 10 to 60% of itself, and typically moves a centre by 0.1 eV, or by 0.3 for an early metal's d and 0.7 for a metal's p."}, "notes": ["Our DFT code projects the states on free atoms' orbitals, made orthogonal by Löwdin's method, and our own script averages over energy, so counts and shares are approximate.", "A shell's centre is the mean energy of the middle 80% of its filled states, over all its element's atoms, and its marks are the means around their 10% and 90% points. Its count includes its share of the bonds, so a formally empty shell has one too.", "What a shell has below the lowest energy that is counted, as in the 2s bands of N, O and F, is left out, so its count can be short.", "Energies are from the valence-band top, and states are counted down to −12 eV, or −17 for Pb 6s. A shell may have gaps between its marks, so its centre is a mean and needn't be a level. Weight in a distant band can pull a mark far out, and the centre too.", "The shares of the highest filled and the lowest empty state are means over any states that are degenerate with them. Those within 0.3 eV can differ, since a flatter band nearby can outweigh that state.", "The rest of the states lies in shells that aren't named, such as most elements' outer s, or in no orbital, as between the atoms.", "These states are calculated without spin–orbit coupling, which would split Pb 6p and Se 4p.", "The remaining notes are on the crystal's structure and ground state.", "The gap in r²SCAN is typically 20 to 30% too narrow, by our tests.", "With spin–orbit coupling a gap in r²SCAN is usually too narrow, so it needn't be nearer the real one than the gap without."], "caution": "The crystal's structure or ground state is in some doubt; see the notes after the results.", "structure": {"cell": {"a": 4.594, "b": 9.542, "c": 12.576, "beta": 110.76}, "sites": [["Pb", "4e", 0.0373, 0.0422, 0.3467], ["Se", "4e", 0.3602, 0.6459, 0.5819], ["Se", "4e", 0.4048, 0.248, 0.6121], ["O", "4e", 0.2135, 0.7243, 0.8498], ["O", "4e", 0.2552, 0.0899, 0.556], ["O", "4e", 0.32, 0.16, 0.9751], ["O", "4e", 0.3846, 0.6928, 0.1359], ["O", "4e", 0.4549, 0.0448, 0.8071]], "relaxed_in": "r²SCAN", "starting_structure": "a measured one from the Crystallography Open Database"}, "values": {"filled_shells": {"Pb 6s": {"electrons_per_atom": 1.9, "centre_eV": -5.29, "lower_mark_eV": -7.5, "upper_mark_eV": -0.8}, "Pb 6p": {"electrons_per_atom": 0.9, "centre_eV": -3.28, "lower_mark_eV": -6.7, "upper_mark_eV": -1.1}, "Se 4p": {"electrons_per_atom": 2.1, "centre_eV": -4.93, "lower_mark_eV": -7.5, "upper_mark_eV": -1.6}, "O 2p": {"electrons_per_atom": 4.8, "centre_eV": -2.84, "lower_mark_eV": -6.7, "upper_mark_eV": -0.8}}, "shares_within_0.3_eV_of_the_valence_band_top_percent": {"O 2p": 69, "Pb 6s": 10, "Se 4p": 8, "Pb 6p": 2, "the rest": 11}, "shares_within_0.3_eV_of_the_conduction_band_bottom_percent": {"Se 4p": 53, "O 2p": 25, "Pb 6p": 7, "the rest": 15}, "shares_of_the_highest_filled_state_percent": {"O 2p": 69, "Pb 6s": 10, "Se 4p": 9, "Pb 6p": 1, "the rest": 12}, "shares_of_the_lowest_empty_state_percent": {"Se 4p": 54, "O 2p": 26, "Pb 6p": 6, "the rest": 14}}, "ground_state": {"method": "r²SCAN", "program": "our DFT code", "energy_above_hull_meV_per_atom": 0, "magnetic_order": "none"}, "notes_on_the_results": {"notes": ["The remaining notes are on the crystal's structure and ground state.", "The ground state's band edges weren't searched for again with spin–orbit coupling, so its gap with that may be too wide."]}, "run_times": {"this_property": ["Our DFT code, r²SCAN single point with density of states (32 atoms, 54 k-points, 360-point k-mesh for the density of states): 85 s on 16 vCPUs (AMD EPYC)."]}}